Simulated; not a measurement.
{"formula": "RuIr6Ga", "space_group": "P4/mmm", "property": "Mössbauer parameters", "of": {"nucleus": "193Ir"}, "method": {"name": "r²SCAN", "program": "dft", "known_error": "These runs use's own PAW data, which differ from the ground state's."}, "notes": ["Spin–orbit coupling is left out, which can move the gradients at and beside Ir. In our tests it moved some heavy elements' by next to nothing, and Bi's in Bi₂Se₃ by over half."], "values": {"sites": {"Ir1": {"isomer_shift_mm_per_s": 0.41, "quadrupole_splitting_mm_per_s": -0.47, "Vzz_1e21_V_per_m2": -3.05, "asymmetry": 0, "Vzz_axis": "along c"}, "Ir2": {"isomer_shift_mm_per_s": -0.36, "quadrupole_splitting_mm_per_s": -1.63, "Vzz_1e21_V_per_m2": -10.5, "asymmetry": 0, "Vzz_axis": "along c"}, "Ir3": {"isomer_shift_mm_per_s": 0.09, "quadrupole_splitting_mm_per_s": -1.48, "Vzz_1e21_V_per_m2": -9.57, "asymmetry": 0.18, "Vzz_axis": "at right angles to c"}}, "mean_isomer_shift_mm_per_s": 0.07}, "structure": {"cell": {"a": 3.832, "c": 7.686}, "sites": [["Ru", "1a", 0, 0, 0], ["Ir", "1c", 0.5, 0.5, 0], ["Ir", "1d", 0.5, 0.5, 0.5], ["Ir", "4i", 0, 0.5, 0.2444], ["Ga", "1b", 0, 0, 0.5]], "relaxed_in": "r²SCAN", "starting_structure": "a calculated one from the Alexandria database"}, "ground_state": {"method": "r²SCAN", "program": "dft", "energy_above_hull_meV_per_atom": 32, "magnetic_order": "none"}, "notes_on_the_results": {"notes": ["The parameters are for atoms at rest. Velocities are for the γ ray of 73 keV. The splitting has the sign of eQVzz, for the ground level's tabulated quadrupole moment Q of +751 mb (Stone, IAEA, INDC(NDS)-0833, 2021). A site's number counts its element's sites in the structure's order.", "By Löwdin's projections in the DFT code, Ir1's d orbitals hold 7.85 electrons, and dxy + dx²−y² − (dxz + dyz)/2 − dz² is −0.01, with z along the axis of Vzz; Ir2's d orbitals hold 7.94 electrons, and dxy + dx²−y² − (dxz + dyz)/2 − dz² is +0.11, with z along the axis of Vzz; Ir3's d orbitals hold 7.88 electrons, and dxy + dx²−y² − (dxz + dyz)/2 − dz² is +0.02, with z along the axis of Vzz. These counts move charge from anions to cations, so they compare only between sites with like neighbours, and to about 0.03 electron. A positive imbalance makes Vzz more positive, but uneven p orbitals, which aren't counted, often outweigh it.", "The isomer shift is against Ir metal, from the density at the nucleus by a straight line that is fitted to the measured shifts of 7 sites. So few sites make the known error itself unsure, and five of them are complex ions, which we calculated in salts of our own choice."]}, "run_times": {"this_property": ["r²SCAN single point with electric field gradients (8 atoms, 3,388 k-points): 64 s on 4 vCPUs (Intel Xeon).", "r²SCAN single point with electric field gradients on a coarser k-mesh as a check (8 atoms, 1,620 k-points): 30 s on 4 vCPUs (Intel Xeon).", "r²SCAN single point (8 atoms, 810 k-points): 28 s on 4 vCPUs (AMD EPYC).", "Together these used 8.1 vCPU-minutes."]}}